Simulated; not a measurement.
{"film": "Mo", "face": "Mo(321)", "precursor": "MoF6", "co_reactants": ["SiH4"], "about": "A calculated cycle of thermal atomic layer deposition (ALD), in growth on one face of the film itself, so it says nothing of nucleation on another material. Its values are calculated, and use a measurement only where they say so. The precursor and the process may never have been tried, and volatility wasn't calculated. * marks an adsorbed species, (g) a gas and (s) a solid. Formulas show which atoms are joined, and no multiple bonds.", "caveat": "In rev-vdW-DF2's tests of this slab with Cl, CO and an adatom, a finer k-mesh than the energies' moved an energy of adsorption by up to 0.02 eV (0.9%), a wider cell (where the site was the same) by 0.010 eV (0.5%), and more held layers by 0.007 eV (0.4%), where the percentages are of those energies' mean size.", "series": ["Thermal ALD on Mo(321) with SiH4, in which the metal's precursor changes", "Thermal ALD on Mo(321) from MoF6, in which the co-reactant changes", "Thermal ALD from MoF6 and SiH4, in which the film or its face changes"], "method": {"slab": "The slab was cut from the crystal at rev-vdW-DF2's lattice (a = 3.149 Å), and is 8.2 Å thick, with its lowest 45% of atoms held. It has narrow (110) terraces, between close-packed steps.", "dft": "Plane-wave PAW DFT in our DFT code. Each adsorbed fragment and each step was calculated alone on a slab about 11 to 14 Å wide. Learned potentials proposed poses and paths, and rev-vdW-DF2 gave the structures and the adsorbates' harmonic vibrations. r²SCAN+rVV10, optB88-vdW and RPBE are single points on those. optB88-vdW is close kin to rev-vdW-DF2, so their agreement shows little. RPBE has no dispersion, and can leave a molecule unbound on those structures, which acts as a false barrier to its landing, so its kinetics means little for bulky precursors.", "network": "The steps were listed by rule: the loss of each ligand, the scissions of small fragments, chosen transfers of H and of ligands, and the ways to volatile products. A step outside that list may be faster. A metal complex or silane that any of our cycles doses is taken only in the pose in which it lands, even where a step makes it on the face. Some have a form that is lower by 0.2 to about 2 eV, so such a step can be far too slow.", "rates": "Harmonic transition-state theory, on the adsorbates' own modes less a saddle's lowest, with those under 50 cm⁻¹ raised to that, and ideal gases with their full entropy. There's no tunnelling, and equivalent paths count once. Diffusion and a molecule's landing in its adsorbed state are assumed to have no barrier. An atom joins or leaves a solid, with no barrier, as a bare adatom. On a flat face a lone one usually lies well above the solid, so the last ligand may leave more easily at a real step or island. A metal atom can also do so with one of the face's O, as at a kink, and in a further run with one halogen. Either can give etching, which may or may not be real. Where DFT's layers of a compound film's own elements, or of Al or Zn, gather into islands, atoms also pass straight between those and the solids, which can speed etching as well as growth, though a step's values are a lone adatom's. Other atoms first have to leave theirs.", "simulation": "Our own mean-field rate equations, with 15 sites a nm² and nothing fitted to measurements, ran from the clean face for up to 100 cycles. Residues can go on building up for thousands, so even a growth that isn't marked as still changing may later fall, or stop. By-products never return, one with a metal, Si or B but no C or H leaves no faster than its vapour pressure in that functional allows (where it isn't also a reactant, and the calculated solids and 100 Pa of O2 can make it up; RPBE's is often many powers of ten above the others', and can give false etching), and the face keeps its structure. In a cycle, residues stay on top and block the face, and a solid that their chemical potentials favour is only noted. The precursor was also run by itself, on the steps that all its cycles on this face share, and once more with its metal's carbides, nitrides, oxides and phosphides free to grow and one atomic layer of the film within reach. Any carbon of its own can also become graphite, with no barrier, in a third such run, and in no other. In those three its own O, and its N except on a nitride, are crowded as its other fragments are. No other solid has a surface of its own, so the model can miss the growth of an oxide that ends a real window. The cycles ended sooner only where they repeated exactly, or were very slow to integrate. Any others are marked as still changing if their deposit varied by over 5% plus 0.005 atoms a nm² in the last 30, unless they swing. A swing's mean can depend on the time steps. Si or B that nothing takes up stays adsorbed, so its dose limits itself by assumption. Bare foreign adatoms that are under 1e-20 a site name no solid, unless the face also holds islands of them, or bare carbon chains.", "crowding": "A fragment's binding weakens as in DFT's layers of it, or of one with the same two or more atoms other than H, and steeply beyond the densest, which a small cell can make too sharp for a large ligand. Any other, and NH3, is raised by the layer's spreading pressure times its van der Waals footprint, and if it's volatile by at most its binding. Any attraction in DFT's layers is left out, unless single atoms gather into islands. A gas with a calculated vapour pressure counts as volatile above 1e-4 Pa, a sharp switch that can itself start or stop the growth. Only this cycle's own layers lend their curves, so another cycle on this face may crowd the same fragment differently. A molecule that may lie on top of the layer takes almost no room, so one that evaporates slowly can pile up past a layer. A metal complex's saddle is raised as its reactants are, and any other by the mean of its two sides. There are no hydrogen bonds between unlike species, so NH3 and H2O are hindered too much. In 5678 of our rev-vdW-DF2 calculations of a fragment or a saddle in a layer of another, made after this rule was chosen, the mean rise was 0.52 eV, and 0.80 eV by this rule, whose mean error was 0.50 eV (77% of the rises' mean size). 40% of those layers were of O, CO, Cl or F, and 75% on pure metals. A full layer can jam, since a step's products need their whole size in it, which can give a false lack of growth. Growth can be very sensitive to those sizes: making one residue 7% smaller cut one cycle's a hundredfold, and giving fragments that differ only in H their own sizes, in place of one, moved some onsets by over 200 K, in several functionals alike. The model also assumes that H crowds only H, that bare metal atoms crowd only each other, that a co-reactant's own O, N, halogen, Si, B, Al or Zn species crowd only each other (but for O beside a halide or oxide precursor), and that all the rest crowd each other. In DFT's layers those groups do crowd each other. The assumption stands in for a real layer's defects and for reactions on top of it, so the groups' amounts can add up to more than a real face holds. One further run has a single group."}, "checks_against_measurements": ["This model missed our pass mark against published processes (70% of each outcome right, and temperatures within 50 K, better than guessing their median and 75% in order). So did an earlier version, whose cases guided its changes. It ran at its own doses, on flat faces, and is fitted to no case, but wasn't built blind to any. Growth counted, self-limited or not, at any temperature that the paper tried, unless one foreign solid stayed favoured. The figures are rev-vdW-DF2's. Its new cases are too few for a pass. Of 6 processes that grew the metal, it grew it in 3, but all of those are just old cases with one more dose. In 6 that grew an oxide or a nitride, it grew no metal, but nothing else either. For 7 precursors, its temperatures of decomposition were a mean 219 K from the published ones (42% of the absolute temperature; +162 K with its sign), or 120 K (23%; +40 K) if their carbon can become graphite, against 85 K for guessing their median. Many of the published ones are only upper bounds, and one is disputed. On the old cases, which are no test of the changes, it grew the metal in 19 of the 24 that did (RPBE in 4, and rev-vdW-DF2 in 2 if every adsorbate crowds every other), and wrongly in 3 of the 11 that didn't. It was off by 78 K (16%; +58 K) in 18 lowest reported temperatures of growth, against 47 K for guessing, and by 267 K (50%; +255 K) in 8 of decomposition, or 126 K (24%; +37 K) with graphite, against 86 K. Temperatures outside 50 to 650 °C count as those ends, and without graphite 9 of the 15 precursors didn't decompose below 650 °C. Most of the processes that grew the metal burn the ligands of Ru, Rh or Ir, and none confirms the model's growth from a chloride, or of a silicide or an aluminide.", "Against the tabulated enthalpies of 26 whole reactions of 12 precursors (halides, carbonyls and RuO₄), for each molecule of precursor, the mean absolute error was 1.57 eV (47% of the mean size) in rev-vdW-DF2, 1.59 (47%) in r²SCAN+rVV10, 1.94 (57%) in optB88-vdW and 1.76 (52%) in RPBE. Every one was too far uphill in every method, so the methods' spread doesn't show this error. VASP repeated three of them in all but RPBE, and was a further 0.05 to 0.36 eV uphill (2% to 13% of the error). In rev-vdW-DF2, 93 differences between them of over 0.3 eV (5.1 on average) were 15% off, and 95% had the right sign. So rev-vdW-DF2 missed our pass mark (0.5 eV and 15%). For 3 that burn two precursors' ligands, the mean absolute error was 5.53 eV (8.9% of the mean size) in rev-vdW-DF2, 4.46 (7.1%) in r²SCAN+rVV10, 5.67 (9.1%) in optB88-vdW and 4.88 (7.8%) in RPBE. So rev-vdW-DF2 missed our pass mark (the same).", "Against 15 barriers of small molecules on Ru, Rh, Ir and NiAl, derived from measurements (three are those of functionals that match molecular beams, one of them RPBE), the mean absolute error was 0.41 eV (46% of the mean size) in rev-vdW-DF2, 0.50 (55%) in r²SCAN+rVV10, 0.35 (39%) in optB88-vdW and 0.16 (18%) in RPBE. On average rev-vdW-DF2 put the 7 from the gas 0.56 eV (77%) too low, the 5 splittings on the surface 0.29 eV (31%) too low and the 3 recombinations 0.28 eV (22%) too high. In rev-vdW-DF2, 29 differences between them of over 0.2 eV (0.87 on average) were 58% off, and 86% had the right sign. So rev-vdW-DF2 missed our pass mark (0.2 eV and 25%, with differences under 50% off and 85% right in sign). RPBE met it. Trends between faces are barely tested. No measured case had a halogen, a precursor or a large ligand, or was on Mo or a silicide.", "Against 9 binding energies of H, O and small molecules on Ru, Rh and Ir, derived from measurements, the mean absolute error was 0.33 eV (29% of the mean size) in rev-vdW-DF2, 0.49 (43%) in r²SCAN+rVV10, 0.33 (29%) in optB88-vdW and 0.29 (25%) in RPBE. In rev-vdW-DF2, all of them were too strong. RPBE's error is mostly that of NH₃ and two alkanes, which it binds too weakly or not at all. So rev-vdW-DF2 missed our pass mark (0.2 eV and 25%, with differences under 50% off and 85% right in sign). Trends between faces are barely tested. No measured case had a halogen, a precursor or a large ligand, or was on Mo or a compound."], "this_network": {"fragments": 27, "steps": {"with a saddle": 25, "with no saddle on their lowest proposed path": 1, "with an estimated top": 6, "dropped, since a fragment of theirs falls apart by itself": 3, "left out for want of a value": 1}, "layers": 6, "left_out": ["SiF* + H* → HF* + Si*"]}, "how_steps_are_given": "Each functional's list is the reaction energy and the barrier (electronic, in eV), and log10 of the rate constant per second at 200, 300 and 400 °C. All are for the bare face, and count from reactants that lie apart, so crowding changes them. A rate is the constant times each reactant's coverage, and a landing's is for one site at its dose's pressure. The bonds and the prefactor are rev-vdW-DF2's, and the prefactor goes with the electronic barrier at 300 °C. The lists of fastest steps rank only scissions, chosen transfers and desorption, and not additions or most other reverse steps, which may be faster.", "cycle": {"simulation": "rev-vdW-DF2's at 225 °C", "outcome": "self-limited growth", "its last cycle's balance for each Mo atom, to two figures, without traces but with side reactions, which an endless supply of gas can make huge": "2.1 MoF6(g) + 2.4 SiH4(g) → Mo(s) + 1.1 MoF5(g) + 1.2 SiF4(g) + 0.21 SiHF3(g) + 0.75 SiF2(g) + 0.21 SiH3F(g) + 4.3 H2(g)", "doubt": "For its gases to leave at 225 °C, the model's crowding has to weaken their binding: MoF5's by at least 2.7 eV and SiF2's by at least 1.1 eV. On a real face they may stay, or react in another way.", "route": "One closed route along that cycle's net flows, for one unit of Mo. Others run beside it, so its net reaction needn't be the balance.", "net": {"reaction": "MoF6(g) + 3/2 SiH4(g) → Mo(s) + 3/2 SiF4(g) + 3 H2(g)", "electronic energy, and free energy at 200, 300 and 400 °C with each gas at 1 bar, in eV": {"rev-vdW-DF2": [-6.29, -7.36, -7.57, -7.78], "r²SCAN+rVV10": [-6.76, -7.83, -8.04, -8.25], "optB88-vdW": [-6.16, -7.23, -7.44, -7.65], "RPBE": [-5.81, -6.88, -7.08, -7.3]}, "agreement": "The functionals agree on the sign at 300 °C, where they differ by up to 0.96 eV, or 13% of its mean size.", "by_other_methods": {"about": "Enthalpy at 298 K, partly from measurement. The gases and the solid's free atoms are in each method, in Gaussians, with rev-vdW-DF2's vibrations. The atoms condense by their elements' measured enthalpies of sublimation (CRC Handbook, 2000), and a compound forms from its elements in rev-vdW-DF2. It has no spin–orbit coupling, whose lowering of a heavy atom would put deposition further downhill. No rate or simulation uses it. Against the tabulated enthalpies of 12 reductions of gaseous halides and oxides by H₂, the mean absolute error was 0.46 eV (20% of the mean size) in ωB97M-V, 0.55 (23%) in ωB97M(2) and 0.35 (15%) in CCSD(T). So ωB97M-V missed our pass mark (0.5 eV and 15%). On the 26 reactions by which the slabs' methods were checked, the mean absolute error was 0.72 eV (21% of the mean size) in ωB97M-V, 0.85 (25%) in ωB97M(2) and 0.32 (9.4%) in CCSD(T). On the 3 that burn ligands, the mean absolute error was 1.68 eV (2.7% of the mean size) in ωB97M-V, 1.68 (2.7%) in ωB97M(2) and 0.32 (2.1%) in CCSD(T) (on the 1 that gave a value). No scored case had Rh or Ir.", "enthalpy_at_25_°C_eV": {"CCSD(T)": -9.29, "ωB97M-V": -8.68, "ωB97M(2)": -8.21}}}, "doses": [{"dose": "MoF6", "sum": "MoF6(g) + 3/2 Si* → Mo(s) + 3/2 SiF4(g)", "steps": [{"step": "MoF6(g) → MoF4* + 2 F*", "note": "No minimum was found for MoF6*, whose pieces stand for it.", "rev-vdW-DF2": [-7.3, 0.0, 3.7, 3.7, 3.7], "r²SCAN+rVV10": [-8.26, 0.0, 3.7, 3.7, 3.7], "optB88-vdW": [-7.39, 0.0, 3.7, 3.7, 3.7], "RPBE": [-5.86, 0.0, 3.7, 3.7, 3.7]}, {"step": "MoF4* → MoF3* + F*", "rev-vdW-DF2": [-0.69, 0.13, 11.6, 11.9, 12.1], "r²SCAN+rVV10": [-0.74, 0.17, 11.2, 11.5, 11.8], "optB88-vdW": [-0.68, 0.14, 11.6, 11.9, 12.0], "RPBE": [-0.84, 0.04, 12.7, 12.7, 12.8], "bonds_at_the_saddle": "Mo–F 2.57 Å", "log10_prefactor": 13.1}, {"step": "MoF3* → MoF2* + F*", "rev-vdW-DF2": [-0.69, 0.1, 12.1, 12.3, 12.5], "r²SCAN+rVV10": [-0.73, 0.13, 11.8, 12.1, 12.2], "optB88-vdW": [-0.69, 0.1, 12.2, 12.4, 12.5], "RPBE": [-0.75, 0.01, 13.0, 13.1, 13.1], "bonds_at_the_saddle": "Mo–F 2.86 Å", "log10_prefactor": 13.2}, {"step": "MoF2* → MoF* + F*", "rev-vdW-DF2": [-0.66, 0.02, 12.5, 12.6, 12.6], "r²SCAN+rVV10": [-0.66, 0.0, 12.9, 12.9, 12.9], "optB88-vdW": [-0.65, 0.03, 12.5, 12.5, 12.5], "RPBE": [-0.87, 0.0, 13.0, 13.1, 13.1], "bonds_at_the_saddle": "Mo–F 2.54 Å", "log10_prefactor": 12.7}, {"step": "MoF* → Mo* + F*", "rev-vdW-DF2": [-0.21, 0.36, 8.7, 9.4, 9.8], "r²SCAN+rVV10": [-0.3, 0.3, 9.4, 9.9, 10.3], "optB88-vdW": [-0.21, 0.36, 8.7, 9.4, 9.9], "RPBE": [-0.1, 0.44, 7.8, 8.6, 9.2], "bonds_at_the_saddle": "Mo–F 2.64 Å", "log10_prefactor": 12.5}, {"step": "Si* + F* → SiF*", "times": "3/2", "rev-vdW-DF2": [0.71, 1.21, 0.2, 2.4, 4.0], "r²SCAN+rVV10": [0.84, 1.36, -1.4, 1.1, 2.9], "optB88-vdW": [0.73, 1.22, 0.1, 2.3, 3.9], "RPBE": [0.64, 1.28, -0.5, 1.9, 3.5], "bonds_at_the_saddle": "F–Si 2.03 Å", "log10_prefactor": 13.1}, {"step": "SiF* + F* → SiF2*", "times": "3/2", "rev-vdW-DF2": [0.86, 1.04, 1.7, 3.6, 5.0], "r²SCAN+rVV10": [0.94, 1.14, 0.6, 2.7, 4.2], "optB88-vdW": [0.84, 1.03, 1.8, 3.7, 5.0], "RPBE": [0.95, 1.08, 1.3, 3.3, 4.7], "bonds_at_the_saddle": "Si–F 2.21 Å", "log10_prefactor": 12.7}, {"step": "SiF2* + F* → SiF3*", "times": "3/2", "rev-vdW-DF2": [0.66, 0.88, 3.5, 5.1, 6.3], "r²SCAN+rVV10": [0.7, 0.98, 2.4, 4.3, 5.6], "optB88-vdW": [0.62, 0.85, 3.8, 5.4, 6.5], "RPBE": [0.74, 0.93, 2.9, 4.7, 5.9], "bonds_at_the_saddle": "Si–F 2.08 Å", "log10_prefactor": 12.9}, {"step": "SiF3* + F* → SiF4*", "times": "3/2", "rev-vdW-DF2": [1.81, 1.94, -7.8, -4.1, -1.6], "r²SCAN+rVV10": [1.98, 2.07, -9.1, -5.2, -2.5], "optB88-vdW": [1.73, 1.88, -7.1, -3.5, -1.1], "RPBE": [1.39, 1.65, -4.7, -1.6, 0.6], "bonds_at_the_saddle": "F–Si 1.62 Å", "log10_prefactor": 13.0}, {"step": "SiF4* → SiF4(g)", "times": "3/2", "rev-vdW-DF2": [0.28, 0.28, 12.4, 12.7, 12.9], "r²SCAN+rVV10": [0.43, 0.43, 10.7, 11.3, 11.7], "optB88-vdW": [0.35, 0.35, 11.5, 12.0, 12.3], "RPBE": [-0.13, 0.0, 13.0, 13.1, 13.1], "log10_prefactor": 15.1}, {"step": "Mo* → Mo(s)", "reaction_energy_eV": {"rev-vdW-DF2": -0.52, "r²SCAN+rVV10": -0.58, "optB88-vdW": -0.5, "RPBE": -0.5}}]}, {"dose": "SiH4", "sum": "3/2 SiH4(g) → 3 H2(g) + 3/2 Si*", "steps": [{"step": "SiH4(g) → SiH2* + 2 H*", "times": "3/2", "note": "No minimum was found for SiH4*, whose pieces stand for it.", "rev-vdW-DF2": [-3.66, 0.0, 5.2, 5.1, 5.1], "r²SCAN+rVV10": [-4.16, 0.0, 5.2, 5.1, 5.1], "optB88-vdW": [-3.45, 0.0, 5.2, 5.1, 5.1], "RPBE": [-3.06, 0.0, 5.2, 5.1, 5.1]}, {"step": "SiH2* → SiH* + H*", "times": "3/2", "rev-vdW-DF2": [-0.53, 11.2, 11.5, 11.7], "r²SCAN+rVV10": [-0.58, 0.17, 11.3, 11.6, 11.8], "optB88-vdW": [-0.51, 0.2, 10.9, 11.3, 11.5], "RPBE": [-0.49, 0.23, 10.7, 11.1, 11.4], "bonds_at_the_saddle": "Si–H 1.54 Å", "log10_prefactor": 13.1}, {"step": "SiH* → Si* + H*", "times": "3/2", "rev-vdW-DF2": [-0.68, 0.03, 12.9, 12.9, 12.9], "r²SCAN+rVV10": [-0.74, 0.04, 12.7, 12.8, 12.8], "optB88-vdW": [-0.7, 0.03, 12.8, 12.9, 12.9], "RPBE": [-0.71, 0.03, 12.9, 12.9, 13.0], "bonds_at_the_saddle": "Si–H 1.81 Å", "log10_prefactor": 13.2}, {"step": "2 H* → H2*", "times": "3", "rev-vdW-DF2": [1.09, 1.13, 1.6, 3.8, 5.3], "r²SCAN+rVV10": [1.22, 1.23, 0.1, 2.6, 4.3], "optB88-vdW": [1.1, 1.15, 1.4, 3.6, 5.1], "RPBE": [1.1, 1.13, 1.5, 3.7, 5.2], "bonds_at_the_saddle": "H–H 1.11 Å", "log10_prefactor": 13.7}, {"step": "H2* → H2(g)", "times": "3", "rev-vdW-DF2": [0.44, 0.44, 10.3, 11.0, 11.5], "r²SCAN+rVV10": [0.57, 0.57, 8.9, 9.9, 10.5], "optB88-vdW": [0.41, 0.41, 10.6, 11.3, 11.8], "RPBE": [0.27, 0.27, 12.1, 12.5, 12.8], "log10_prefactor": 14.9}]}]}, "competing_reactions": {"the_precursor_alone": {"about": "One dose and purge of the precursor on the clean face at 400 °C, in rev-vdW-DF2's simulation.", "gases_given_off_less_taken_up_per_nm2": {"MoF6(g)": -6.3, "MoF5(g)": 4.3, "MoF4(g)": 0.008}, "left_on_each_nm2": {"F*": 16}, "doubt": "For its gases to leave at 400 °C, the model's crowding has to weaken their binding: MoF5's by at least 2.1 eV. On a real face they may stay, or react in another way.", "one_of_its_routes": "MoF6(g) → MoF5(g) + F*", "steps": [{"step": "MoF6(g) → MoF4* + 2 F*", "values": "as above"}, {"step": "MoF4* + F* → MoF5*, with no saddle by assumption", "note": "Many starts of MoF5* fell apart as they relaxed on the learned potential PET-MAD, so the simulation lets it split and rejoin with no saddle, beside any path that has one. DFT didn't test that.", "reaction_energy_eV": {"rev-vdW-DF2": 1.45, "r²SCAN+rVV10": 1.57, "optB88-vdW": 1.43, "RPBE": 1.4}}, {"step": "MoF5* → MoF5(g)", "rev-vdW-DF2": [4.74, 4.74, -31.0, -22.4, -16.4], "r²SCAN+rVV10": [5.25, 5.25, -36.4, -26.8, -20.2], "optB88-vdW": [4.81, 4.81, -31.7, -23.0, -16.8], "RPBE": [3.26, 3.26, -15.2, -9.3, -5.2], "log10_prefactor": 19.3}]}, "by_thermodynamics": {"about": "Each reactant's most favourable overall reaction by itself or with the film, whatever its rate, among the calculated solids and this network's gases, by rev-vdW-DF2's free energy at 300 °C.", "MoF6": "none", "SiH4": {"reaction": "3 Mo(s) + SiH4(g) → Mo3Si(s) + 2 H2(g)", "electronic energy, and free energy at 200, 300 and 400 °C with each gas at 1 bar, in eV": {"rev-vdW-DF2": [-1.44, -1.94, -2.03, -2.13], "r²SCAN+rVV10": [-1.55, -2.05, -2.14, -2.23], "optB88-vdW": [-1.19, -1.69, -1.78, -1.88], "RPBE": [-1.24, -1.74, -1.83, -1.93]}, "agreement": "The functionals agree on the sign at 300 °C, where they differ by up to 0.36 eV, or 19% of its mean size."}}, "decomposition_in_the_gas": {"method": "Single points in Gaussian bases in our DFT code, on PBE0-D3(BJ) structures, for the single steps that a search with the learned potential OrbMol-v2 found likeliest. Saddles have transition-state theory's rates, and bonds that break without one a ceiling, from rejoining at every collision. Surfaces, chains and routes of several steps aren't counted, and can be far faster. Against 5 measured rates of silanes' and aluminium alkyls' eliminations at high pressure, the rates were off by a mean factor of 18.1 in ωB97M-V, 19.8 in PBE0-D3(BJ) and 86.0 in r²SCAN-D4. So ωB97M-V missed our pass mark (tenfold, with differences under 50% off and 85% right in sign). No transition metal's rate was checked, nor the slowing at low pressure. These rates aren't in the simulation.", "MoF6": {"fastest_at_400_°C": "MoF6 → MoF5 + F", "log10 of a ceiling on the calculated channels' forward rate per second at 200, 300 and 400 °C": {"ωB97M-V": [-19.4, -12.8, -8.2], "PBE0-D3(BJ)": [-20.0, -13.2, -8.6], "r²SCAN-D4": [-26.0, -18.2, -12.8], "ωB97M(2)": [-21.4, -14.5, -9.6], "CCSD(T)": [-19.9, -13.2, -8.6]}}, "SiH4": {"fastest_at_400_°C": "SiH4 → SiH2 + H2", "doubts": ["This molecule is one of the check's. At 837 °C and high pressure, ωB97M-V's rate for single molecules is 7.4 times too slow."], "log10 of the calculated channels' forward rate per second at 200, 300 and 400 °C": {"ωB97M-V": [-13.9, -9.4, -6.3], "PBE0-D3(BJ)": [-14.8, -10.2, -6.9], "r²SCAN-D4": [-15.2, -10.5, -7.2], "ωB97M(2)": [-14.9, -10.2, -7.0], "CCSD(T)": [-14.4, -9.8, -6.7]}}}}, "simulated_growth": {"about": "Simulated every 25 °C. Growth is the metal's atoms a nm² in the last cycle, and counts from 0.15. It's unlimited, as in chemical vapour deposition, if it's over 30 or if a dose of the precursor by itself still deposits over a quarter as much after 200 to 1,900 s of it, on the shared steps, which lack any traps or routes that this cycle's add. That deposit may then still be changing, by tenfold or more. What one reactant deposits otherwise is named at about that share, and etching is a net loss of the metal. Such rates assume an endless supply of gas. Self-limited growth needn't be saturated, since the cycle may clear the residues that stop a reactant by itself. A window is where growth is self-limited, the metal's share of the deposit is within 9 at.% of the film's, the precursor doesn't go on depositing with its residues, and no foreign solid is named. One is named only if it's favoured at the end of every dose (in unlimited growth, of the precursor's), among the elements and the incomplete set of compounds, nearly all binary, that were calculated. The face also has to hold over one atom a nm² of each of its foreign elements, even if only in whole ligands, so a solid may be favoured within a window too. Of several, the one that gains most for each of its atoms is named, though another may be more stable. All four functionals put every checked deposition from a halide, a carbonyl or RuO4 too far uphill, by about half of its enthalpy's mean size, so a lack of growth, or etching, may be false even where they agree.", "doubt": "In the model all sites are alike, and each fragment and top has the best place that was found, so on this face every site can act as the step's edge, and the terraces have no paths of their own. MoF4 or MoF5 leaves as fast as its vapour pressure in the model allows at 50 to 75 and 200 °C in r²SCAN+rVV10; 50 °C in optB88-vdW. That rate is an upper bound, and the pressure can be several powers of ten off, so any etching, onset or end of growth there is unsure. Up to 400 °C the film is etched as MoF5 in only some functionals (350 to 375 °C in RPBE), so that may be their error. Up to 400 °C the film is etched as MoF4 in only some functionals (400 °C in RPBE), so that may be their error. Whether rev-vdW-DF2 has a window rests on which adsorbates are assumed to crowd each other.", "rev-vdW-DF2": {"outcomes": {"50 to 575 °C": "self-limited growth", "600 to 650 °C": "etching"}, "°C": [150, 200, 250, 300, 350, 400], "Mo in a cycle": [1.7, 7.5, 9.2, 9.3, 9.3, 9.3, 9.5], "Mo from the precursor alone": [0, 0, 0, 0, 0, 0, 0]}, "r²SCAN+rVV10": {"°C": [150, 200, 250, 300, 350, 400], "Mo in a cycle": [1.5, 0.76, 7.8, 8.8, 9.4, 9.6, 9.6], "Mo from the precursor alone": [0, 0, 0, 0, 0, 0, 0]}, "optB88-vdW": {"outcomes": {"50 to 575 °C": "self-limited growth", "600 to 650 °C": "etching"}, "°C": [150, 200, 250, 300, 350, 400], "Mo in a cycle": [7.5, 9.4, 9.3, 9.2, 9.2, 9.3], "Mo from the precursor alone": [0, 0, 0, 0, 0, 0, 0]}, "RPBE": {"outcomes": {"50 to 325 °C": "self-limited growth", "350 to 650 °C": "etching"}, "°C": [150, 200, 250, 300, 350, 400], "Mo in a cycle": [0.73, 3.5, 7.9, 8.8, 7.0, -19, -48000], "Mo from the precursor alone": [0, 0, 0, -0.02, -1.0, -26, -48000]}, "rev-vdW-DF2, if every adsorbate crowds every other": {"50 to 400 °C": "no growth of Mo, with solid MoF3 favoured", "425 °C": "no growth of Mo", "450 to 575 °C": "self-limited growth", "600 to 650 °C": "etching"}, "rev-vdW-DF2, if a metal atom can join or leave the film with one halogen, as at a kink": {"50 to 425 °C": "self-limited growth", "450 to 650 °C": "etching"}}, "one_simulated_cycle": {"about": "Cycle 3 of rev-vdW-DF2's simulation at 225 °C, on each nm². Only the largest amounts are given.", "doses": [{"dose": "MoF6", "gases_given_off_less_taken_up": {"MoF6(g)": -20, "SiF4(g)": 11, "MoF5(g)": 10, "SiF2(g)": 4.8, "SiHF3(g)": 0.59}, "left_after_its_purge": {"F*": 16}}, {"dose": "SiH4", "gases_given_off_less_taken_up": {"H2(g)": 40, "SiH4(g)": -22, "SiF2(g)": 2.2, "SiH3F(g)": 1.9, "SiHF3(g)": 1.4, "SiH2F2(g)": 0.082}, "left_after_its_purge": {"Si*": 16, "F*": 5.4, "H*": 0.59}}]}, "simulated_window_up_to_400_°C": {"rev-vdW-DF2": "50 to 400 °C", "r²SCAN+rVV10": "75 to 400 °C", "optB88-vdW": "50 to 400 °C", "RPBE": "50 to 325 °C", "agreement": "All have one, and share 75 to 325 °C.", "rev-vdW-DF2, if every adsorbate crowds every other": "none", "rev-vdW-DF2, if the steps whose tops weren't found have no barrier": "50 to 400 °C", "rev-vdW-DF2, if a metal atom can join or leave the film with one halogen, as at a kink": "50 to 400 °C", "caveat": "Within rev-vdW-DF2's window, a long dose of the precursor by itself favours solid MoF3. It might go on decomposing on that solid, which the model can't show, so a real window may end far lower.", "solids_within_a_cycle": "At 225 °C rev-vdW-DF2 favours solid MoF3 after MoF6, by 0.09 eV an atom; and MoSi2 after SiH4, by 1.07 eV an atom. The model keeps such atoms on top, for another dose to remove, so a real film may be less pure, or that solid.", "self-limited growth, without the window's other conditions": {"rev-vdW-DF2": "50 to 400 °C", "r²SCAN+rVV10": "50 to 400 °C", "optB88-vdW": "50 to 400 °C", "RPBE": "50 to 325 °C"}}}